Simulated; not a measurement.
{"formula": "HfIrCu", "space_group": "Cmcm", "property": "relaxed structure and formation energy", "method": {"name": "r²SCAN", "program": "dft", "known_error": "On alloys and other crystals with few anions or none in our tests, it missed measured formation enthalpies by 0.05 eV per atom and volumes by 1.5% on average. Its competing phases and elements may have used any of our builds. Put on one zero, their energies agreed within 0.13 meV per atom in nine of ten, but about one magnetic run in fifty ended in another state."}, "notes": ["A learned potential took the relaxation's first steps, and DFT finished it. No distortion of lower symmetry was looked for, except any that an order of spins or orbitals brings, so the crystal may be unstable against one.", "The values with spin–orbit coupling rest on a further run, with no atom moved. All the others leave it out.", "The hull is built from a list of measured and predicted phases of these elements, in the same method. Most of those were relaxed by a learned potential and then loosely by DFT, which in a few left the potential's cell as it was.", "In our tests the cohesive energies of 22 transition metals missed by 0.4 eV per atom on average, and a compound carries its elements' errors in proportion.", "The states at the Fermi level are averaged over about 0.1 eV.", "The formation energy is relative to hcp Hf, fcc Ir and fcc Cu.", "Our list of phases has no other structure of this formula, so none was compared."], "structure": {"cell": {"a": 4.196, "b": 9.092, "c": 5.051}, "sites": [["Hf", "4c", 0, 0.2877, 0.25], ["Ir", "4c", 0, 0.5996, 0.25], ["Cu", "4a", 0, 0, 0]], "relaxed_in": "r²SCAN", "before_relaxation": {"source": "a calculated one from the Alexandria database", "space_group": "Cmcm", "cell": {"a": 4.234, "b": 9.129, "c": 5.089}, "sites": [["Hf", "4c", 0, 0.2877, 0.25], ["Ir", "4c", 0, 0.6008, 0.25], ["Cu", "4a", 0, 0, 0]]}}, "values": {"formation_energy_eV_per_atom": -0.676, "energy_above_hull_meV_per_atom": 27, "cohesive_energy_eV_per_atom": 6.47, "band_gap_eV": 0.0, "states_at_fermi_level_per_eV_per_atom": 0.58, "unenhanced_sommerfeld_coefficient_mJ_per_K2_per_mol_of_atoms": 1.36, "density_g_per_cm3": 14.97, "volume_Å3_per_atom": 16.06, "magnetic_order": "none", "formation_energy_with_spin_orbit_eV_per_atom": -0.675, "band_gap_with_spin_orbit_eV": 0.0, "states_at_fermi_level_with_spin_orbit_per_eV_per_atom": 0.59, "dimensions_of_bonding": 3, "is_polar": false, "nearest_neighbours_Å": {"Cu–Cu": 2.53, "Ir–Cu": 2.61, "Hf–Ir": 2.71}, "neighbours": {"Hf": "5 Ir (2 at 2.71, 2 at 2.73 and 1 at 2.84 Å), 6 Cu (2 at 2.91 and 4 at 3.12 Å) and 4 Hf at 3.35 Å", "Ir": "4 Cu at 2.61 Å, 5 Hf (2 at 2.71, 2 at 2.73 and 1 at 2.84 Å) and 2 Ir at 3.11 Å", "Cu": "2 Cu at 2.53 Å, 4 Ir at 2.61 Å and 6 Hf (2 at 2.91 and 4 at 3.12 Å)"}, "lowest_mixture_of_other_formulas": [{"formula": "HfIr", "space_group": "Cmcm", "share_of_atoms": 0.667, "formation_energy_eV_per_atom": -1.053, "structure_is_by_analogy": true}, {"formula": "Cu", "share_of_atoms": 0.333}], "energy_above_that_mixture_meV_per_atom": 27}, "notes_on_the_results": {"notes": ["The relaxed crystal is itself among the listed phases, one from Alexandria.", "No lower state came from starting with parallel or opposed spins."]}, "run_times": {"relaxation_and_ground_state": ["The learned potential PET-MAD, first guess at the structure, which DFT may not use (6 atoms): 14 s on 4 vCPUs (AMD EPYC).", "r²SCAN single point, 11 runs: from 8 s (6 atoms, 320 k-points, light settings) to 34 s (12 atoms, 160 k-points, spin-polarised, light settings) on 4 vCPUs (AMD EPYC), summing to 3.2 min.", "r²SCAN single point, 2 runs (12 atoms, spin-polarised, light settings): 20 s (192 k-points) and 21 s (210 k-points) on 16 vCPUs (AMD EPYC).", "r²SCAN relaxation, 2 runs (6 atoms): 9 s (480 k-points, 6 steps) and 13 s (960 k-points, 5 steps) on 16 vCPUs (AMD EPYC).", "r²SCAN single point with band energies (6 atoms, 480 k-points, bands at 394 k-points): 11 s on 16 vCPUs (AMD EPYC).", "r²SCAN single point with density of states (6 atoms, 300 k-points, 2,400-point k-mesh for the density of states): 25 s on 4 vCPUs (AMD EPYC).", "r²SCAN+SOC single point with density of states (6 atoms, 300 k-points, 2,400-point k-mesh for the density of states): 28 s on 16 vCPUs (AMD EPYC).", "Together these used 43 vCPU-minutes."]}}